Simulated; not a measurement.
{"formula": "La8Cu3O16", "space_group": "P1", "property": "electronic permittivity and Born charges", "method": {"name": "HSE06 perturbation theory, with the ions held, on the structure from r²SCAN, in its magnetic order", "program": "dft", "known_error": "In our tests of HSE06 on 15 magnetic insulators, beside four in which it gave no value or didn't finish, the electronic permittivity was typically 6% from the measured one, and no crystal's mean error was much over 10%, except in two compounds of Eu, whose values were 20 and 51% too high."}, "notes": ["The indices and the reflectance, at normal incidence, hold well below the gap and above the vibrations, and the polarisability is by Clausius and Mossotti's relation. A single permittivity is a mean over directions, and the single index and the reflectance follow from the mean electronic permittivity. The principal indices are listed lowest first, and the birefringence is their spread.", "Tensors have x along a and y in the plane of a and b, and a Born tensor is that of the atom at its site's listed position, with a row for each direction of the field. An element's sites are numbered in the structure's order.", "The structure's stability wasn't tested in HSE06.", "The remaining notes are on the crystal's structure and ground state.", "r²SCAN can choose the wrong magnetic order, or give one to a crystal that really has none."], "caution": "Some of these results are doubtful; see the notes after them.", "values": {"electronic_permittivity": 6.45, "refractive_index": 2.54, "principal_refractive_indices": [2.194, 2.436, 2.931], "birefringence": 0.737, "reflectance_below_the_gap": 0.189, "electronic_polarisability_Å3_per_formula_unit": 56.6, "electronic_permittivity_tensor": [[5.17, -0.96, -0.3], [-0.96, 8.32, -0.03], [-0.3, -0.03, 5.85]], "born_charges_e": [{"site": "La1", "mean": 4.15, "tensor": [[4.81, 0.34, 0.23], [-0.45, 3.78, -0.04], [0.2, -0.29, 3.87]]}, {"site": "La2", "mean": 4.17, "tensor": [[4.45, 0.03, 0.11], [0.77, 4.11, 0.17], [0.02, 0.36, 3.95]]}, {"site": "La3", "mean": 4.07, "tensor": [[4.57, -0.02, 0], [0.08, 3.76, 0.8], [0.36, 0.63, 3.88]]}, {"site": "La4", "mean": 4.02, "tensor": [[4.3, 0.39, 0.48], [0.31, 3.89, -0.72], [0.62, -0.37, 3.86]]}, {"site": "La5", "mean": 4.12, "tensor": [[4.26, 0.2, 0.12], [0.76, 4.08, 0.26], [0.41, -0.27, 4.02]]}, {"site": "La6", "mean": 4.18, "tensor": [[4.76, 0.15, 0.3], [-0.43, 3.76, -0.18], [0.2, 0.43, 4.03]]}, {"site": "La7", "mean": 4.06, "tensor": [[4.81, 0.18, 0.04], [-0.07, 3.74, 0.77], [-0.19, 0.53, 3.62]]}, {"site": "La8", "mean": 4.07, "tensor": [[4.51, 0.27, 0.45], [0.46, 3.97, -0.61], [0.09, -0.58, 3.73]]}, {"site": "Cu1", "mean": 2.33, "tensor": [[1.76, -0.31, -0.25], [-0.39, 2.83, -0.08], [-0.28, -0.09, 2.41]]}, {"site": "Cu2", "mean": 2.1, "tensor": [[1.85, -0.14, -0.13], [-0.14, 2.26, -0.04], [-0.13, -0.02, 2.18]]}, {"site": "Cu3", "mean": 2.09, "tensor": [[1.72, -0.13, -0.2], [-0.11, 2.09, -0.07], [-0.19, -0.05, 2.47]]}, {"site": "O1", "mean": -2.61, "tensor": [[-2.14, -0.28, 0.64], [-0.28, -1.29, 0.18], [0.65, 0.19, -4.4]]}, {"site": "O2", "mean": -2.09, "tensor": [[-2.36, -0.07, -0.03], [-0.08, -1.96, -0.1], [-0.02, -0.11, -1.97]]}, {"site": "O3", "mean": -2.31, "tensor": [[-2.21, 0.45, -0.15], [0.37, -3.01, 0.06], [0.06, -0.66, -1.71]]}, {"site": "O4", "mean": -2.26, "tensor": [[-2.08, 0.08, -0.1], [0.39, -2.97, -0.08], [-0.3, 0.6, -1.73]]}, {"site": "O5", "mean": -1.61, "tensor": [[-2.28, -0.37, -0.25], [-0.37, -1.06, -0.09], [-0.26, -0.03, -1.48]]}, {"site": "O6", "mean": -2.74, "tensor": [[-2.67, 0.28, -0.18], [0.24, -3.63, -0.09], [-0.19, -0.05, -1.91]]}, {"site": "O7", "mean": -2.09, "tensor": [[-2.3, -0.11, -0.1], [-0.11, -1.95, 0.07], [-0.11, 0.07, -2.01]]}, {"site": "O8", "mean": -2.15, "tensor": [[-2.08, 0, 0.05], [-0.05, -2.05, 0.06], [0.05, 0, -2.32]]}, {"site": "O9", "mean": -2.64, "tensor": [[-2.98, -0.18, -0.21], [-0.28, -2.42, -0.07], [-0.26, -0.09, -2.5]]}, {"site": "O10", "mean": -2.57, "tensor": [[-3.07, -0.27, -0.31], [-0.17, -2.17, -0.03], [-0.15, -0.02, -2.46]]}, {"site": "O11", "mean": -2.81, "tensor": [[-3.02, -0.05, -0.09], [-0.12, -2.83, -0.05], [-0.36, -0.1, -2.58]]}, {"site": "O12", "mean": -2.75, "tensor": [[-2.72, 0.04, 0.05], [0.12, -2.76, 0.03], [0.11, 0.06, -2.76]]}, {"site": "O13", "mean": -2.75, "tensor": [[-2.64, 0.05, 0.05], [-0.03, -2.79, -0.03], [-0.05, -0.03, -2.83]]}, {"site": "O14", "mean": -2.66, "tensor": [[-3.1, -0.21, -0.14], [-0.1, -2.39, -0.02], [-0.11, -0.05, -2.48]]}, {"site": "O15", "mean": -2.56, "tensor": [[-3.08, -0.2, -0.15], [-0.15, -2.16, 0], [-0.25, -0.08, -2.44]]}, {"site": "O16", "mean": -2.79, "tensor": [[-3.08, -0.11, -0.23], [-0.17, -2.84, -0.11], [0.06, 0.02, -2.43]]}]}, "structure": {"cell": {"a": 7.092, "b": 7.483, "c": 8.355, "alpha": 116.67, "beta": 96.7, "gamma": 105.22}, "sites": [["La", "1a", 0, 0, 0], ["La", "1a", -0.0017, 0.4815, 0.9964], ["La", "1a", 0.0009, 0.2417, 0.4864], ["La", "1a", 0.0072, 0.7248, 0.4841], ["La", "1a", 0.5479, 0.2027, 0.1345], ["La", "1a", 0.5516, 0.6879, 0.1378], ["La", "1a", 0.5547, 0.449, 0.6226], ["La", "1a", 0.5581, 0.934, 0.6244], ["Cu", "1a", 0.2778, 0.7157, 0.8116], ["Cu", "1a", 0.2766, 0.2145, 0.8093], ["Cu", "1a", 0.2775, 0.9648, 0.3106], ["O", "1a", 0.2731, 0.8382, 0.0595], ["O", "1a", 0.2792, 0.7246, 0.3102], ["O", "1a", 0.2819, 0.4703, 0.8113], ["O", "1a", 0.2733, 0.96, 0.8094], ["O", "1a", 0.2805, 0.5954, 0.5697], ["O", "1a", 0.2734, 0.3367, 0.0536], ["O", "1a", 0.2755, 0.2052, 0.3111], ["O", "1a", 0.2821, 0.0897, 0.5591], ["O", "1a", 0.6428, 0.0979, 0.3965], ["O", "1a", 0.6454, 0.8563, 0.8952], ["O", "1a", 0.6348, 0.3466, 0.9043], ["O", "1a", 0.6499, 0.6065, 0.4044], ["O", "1a", 0.9047, 0.3286, 0.2191], ["O", "1a", 0.9107, 0.8222, 0.2163], ["O", "1a", 0.9104, 0.5675, 0.7111], ["O", "1a", 0.9204, 0.0864, 0.7212]], "relaxed_in": "r²SCAN", "starting_structure": "a calculated one from the Materials Project"}, "ground_state": {"method": "r²SCAN", "program": "dft", "energy_above_hull_meV_per_atom": 45, "magnetic_order": "antiferromagnetic"}, "notes_on_the_results": {"notes": ["Where the gap without exact exchange is narrow or closed, as it is here, HSE06's electronic permittivity can be far off.", "The remaining notes are on the crystal's structure and ground state.", "Without a U, the gap in r²SCAN of a compound with moments on an open d shell can be several times too narrow."]}, "run_times": {"this_property": ["HSE06 single point (54 atoms, 18 k-points, spin-polarised): 13 min on 16 vCPUs (Intel Xeon).", "HSE06 DFPT permittivity and Born charges with their ground state (54 atoms, 18 k-points, further k-points of its own for the field's response, spin-polarised): 2.5 h on 32 vCPUs (Intel Xeon).", "Together these used 85 vCPU-hours."]}}